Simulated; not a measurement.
{"formula": "PdRhTe", "space_group": "P2_1/m", "property": "optical response and colour of a metal", "method": {"name": "r²SCAN", "program": "dft", "known_error": "In our tests on 21 metals, its reflectance near 633 nm missed the measured one by 4 percentage points in the median, but by 19 to 28 in copper, TiN and AuAl₂, and in an earlier test by 38 in VN."}, "notes": ["The spectrum is that of independent particles, without local fields or spin–orbit coupling. The free electrons' damping isn't calculated, but taken as 0.1 eV. The transitions between bands are smeared by 0.1 eV, and their lifetimes, which would smooth peaks and dips, are left out.", "A reflectance is a flat surface's at normal incidence, and the colour is that of its mirror reflection in daylight. They and ε are means over polarisations. The film is free-standing and has that mean ε, and the sunlight is AM1.5G. The sphere is far smaller than the wavelength, and a value for a range is a mean over photon energy.", "The lowest plasmon is taken as the first energy at which ε₁ rises through zero with an ε₂ under 2, or under 5 if that zero is sharp. The strongest peak of energy loss can lie far higher. Over 8 eV ε₁ often grazes zero, so the plasmon can be many eV wide, and another zero could have counted. Its energy hasn't been tested against measurement."], "structure": {"cell": {"a": 4.277, "b": 4.062, "c": 6.231, "beta": 99.37}, "sites": [["Pd", "2e", 0.1539, 0.25, 0.1636], ["Rh", "2e", 0.7386, 0.25, 0.4985], ["Te", "2e", 0.2901, 0.25, 0.7626]], "relaxed_in": "r²SCAN", "starting_structure": "a calculated one from the Alexandria database"}, "values": {"unscreened_plasma_energy_of_free_electrons_eV": 4.14, "least_unscreened_plasma_energy_over_polarisations_eV": 3.09, "polarisation_of_plasmon_and_onset": "in the direction in which the crystal conducts best", "lowest_plasmon_eV": 19.93, "interband_onset_eV": null, "reflectance_percent": {"450 nm": 51, "550 nm": 52, "633 nm": 54, "650 nm": 55}, "permittivity_at_633_nm": {"ε1": -0.48, "ε2": 20}, "interband_ε2": {"0.5 eV": 45, "0.75 eV": 28, "1 eV": 24, "1.25 eV": 25, "1.5 eV": 25, "2 eV": 19, "3 eV": 12, "5 eV": 6.2}, "plasmonic_quality_−ε1/ε2_at_633_nm": 0.02, "colour_CIELAB": {"L*": 77, "a*": 1, "b*": 2, "C*": 2}, "sunlight_absorbed_by_an_opaque_piece_percent": 44, "daylight_through_a_10_nm_film_percent": 25, "width_of_hyperbolic_range_eV": 0.0, "absorption_of_a_small_sphere_in_water_um2_per_um3": {"400 to 700 nm": 17, "700 to 1350 nm": 5.2}, "mean_interband_ε2_from_800_to_2500_nm": 27}, "ground_state": {"method": "r²SCAN", "program": "dft", "energy_above_hull_meV_per_atom": 43, "magnetic_order": "none"}, "notes_on_the_results": {"notes": ["The free electrons' plasma energy is 4.14 eV (5.1 at 31° from a, 4.0 along b and 3.1 at 40° from c). The plasmon is given for light polarised in the direction in which the crystal conducts best. That polarisation's ε₁ first rises through zero at 1.94 eV, but with an ε₂ of 17 that is too damped to count as a plasmon. The lowest zero that is sharp, or has little loss, is the plasmon at 19.93 eV.", "For light polarised in the direction in which the crystal conducts best, the ε₂ of the transitions between bands is already over 1 at 0.3 eV, the lowest energy that is looked at, so no onset is given. A clear window, in which it stays under 1 just above the plasmon, is looked for only where the plasmon lies under 5 eV.", "At 633 nm, by axis, ε is −4.4 + 15i at 3° from c, 0.06 + 24i along b and 2.9 + 20i nearly perpendicular to the bc plane. Depending on the polarisation, the reflectance runs from 51 to 57%, a contrast of 6 points.", "The absorption of a small sphere of it in water has no strong, clear peak between 0.5 and 5 eV, but rises to 59 μm² per μm³ by 5 eV. The sphere's plasmon needs ε₁ near −3.5 and a small ε₂.", "From 0.82 eV to 5.41 eV, ε₁ is negative for one polarisation and positive for another, and that is the widest of several such stretches. But to count as hyperbolic it has to be larger in size than ε₂ in both, and no such range is 0.05 eV wide. Within that stretch it comes nearest at 1.11 eV, where ε is −14 + 27i at 40° from c and 11 + 22i at 50° from a."]}, "run_times": {"this_property": ["r²SCAN single point with independent-particle optics (6 atoms, 560 k-points, 280-point k-mesh for the optics, 106 bands, k·p interpolation between the k-points): 83 s on 4 vCPUs (Intel Xeon)."]}}